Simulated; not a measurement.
{"formula": "BaPt5Si12", "space_group": "C2/m", "property": "plasma frequency and Fermi velocity", "method": {"name": "r²SCAN", "program": "The DFT code and BoltzTraP2 26.3.1", "known_error": "In our tests on 28 metals, its plasma frequencies missed the measured ones by 13% in the median and were mostly too high, most of all in the magnets Fe and FeSn, at 1.7 and 2.6 times the measured."}, "notes": ["BoltzTraP2 interpolated the bands from 16074 irreducible k-points. The sums over the Fermi surface are at 300 K, without spin–orbit coupling. The plasma frequency is Drude's, unscreened. All electrons are taken to have one mean free path λ, which isn't calculated. Correlations that make electrons heavier are left out."], "structure": {"cell": {"a": 6.139, "b": 32.56, "c": 6.123, "beta": 90.14}, "sites": [["Ba", "4g", 0, 0.1249, 0], ["Pt", "2a", 0, 0, 0], ["Pt", "2d", 0, 0.5, 0.5], ["Pt", "4g", 0, 0.296, 0], ["Pt", "4g", 0, 0.4241, 0], ["Pt", "4h", 0, 0.0755, 0.5], ["Pt", "4h", 0, 0.2027, 0.5], ["Si", "8j", 0.0016, 0.3613, 0.2186], ["Si", "8j", 0.1366, 0.2211, 0.866], ["Si", "8j", 0.1378, 0.283, 0.6305], ["Si", "8j", 0.2185, 0.1383, 0.5007], ["Si", "8j", 0.2478, 0.46, 0.2517], ["Si", "8j", 0.2482, 0.46, 0.7487]], "relaxed_in": "r²SCAN", "starting_structure": "a calculated one from the Materials Project"}, "values": {"plasma_frequency_eV": 2.22, "rms_fermi_velocity_1e5_m_per_s": 4.13, "resistivity_times_mean_free_path_1e-16_ohm_m2": 47.4, "lowest_plasma_frequency_eV": 0.89, "highest_plasma_frequency_eV": 2.83, "resistivity_times_mean_free_path_along_best_axis_1e-16_ohm_m2": 31.2, "resistivity_times_mean_free_path_along_worst_axis_1e-16_ohm_m2": 193}, "ground_state": {"method": "r²SCAN", "program": "dft", "energy_above_hull_meV_per_atom": 9, "magnetic_order": "none"}, "notes_on_the_results": {"notes": ["The plasma frequency is 2.83 eV at 15° from [10−1], 2.45 at 15° from [101] and 0.89 along b, with a root mean square of 2.22. On their own k-mesh, these sums have 0.19 states per eV and atom at the Fermi level.", "The resistivity times λ is 31.2 × 10⁻¹⁶ Ω m² at 18° from [10−1], 38.4 at 18° from [101] and 193 along b, with a harmonic mean of 47.4."]}, "run_times": {"this_property": ["r²SCAN single point with band energies, 39 runs (36 atoms, 80 k-points): from 41 s (bands at 50 k-points) to 8.1 min (bands at 826 k-points) on 16 vCPUs, summing to 2.4 h.", "BoltzTraP2, band interpolation and Boltzmann transport, 5 runs (36 atoms, 5 bands): from 2 s (50 irreducible k-points) to 24 s (2,104 irreducible k-points) on 4 vCPUs, summing to 35 s.", "BoltzTraP2, band interpolation and Boltzmann transport, 2 runs (36 atoms, 5 bands): 96 s (5,781 irreducible k-points) and 16 min (16,074 irreducible k-points) on 32 vCPUs (Intel Xeon).", "Together these used 48 vCPU-hours."]}}